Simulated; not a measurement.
{"formula": "Na2MgGeBr6", "space_group": "R3", "property": "spin–orbit splittings at the band edges", "method": {"name": "r²SCAN with spin–orbit coupling", "program": "dft", "known_error": "In our tests on 11 semiconductors with no atom heavier than tellurium, r²SCAN's split-off energies were typically 5% under the measured ones (in Carrier and Wei, arXiv:cond-mat/0403409), while its gaps are usually too narrow, and its spin splittings have had only one test against measurement (Sakano et al., arXiv:1205.3005)."}, "notes": ["The bands, and so the gap, were made self-consistent with spin–orbit coupling, with no atom moved.", "Coordinates of k are in the reciprocal axes of the conventional cell.", "The remaining notes are on the crystal's structure and ground state.", "The gap of a halide in r²SCAN+rVV10 is typically 25 to 35% too narrow, by our tests."], "values": {"r²SCAN_gap_without_the_coupling_eV": 3.48, "r²SCAN_gap_with_the_coupling_eV": 3.44, "valence_top_at": "near k = (0, 0.39, 1.19)", "conduction_bottom_at": "zone-boundary point k = (0.5, 0, 0.5)", "valence_spin_splitting_meV": 14, "valence_spin_splitting_coefficient_α_eV_Å": 0.1, "conduction_spin_splitting_meV": 0, "conduction_spin_splitting_coefficient_α_eV_Å": 0.06}, "structure": {"cell": {"a": 7.103, "c": 18.95}, "sites": [["Na", "3a", 0, 0, 0], ["Na", "3a", 0, 0, 0.4944], ["Mg", "3a", 0, 0, 0.6949], ["Ge", "3a", 0, 0, 0.1968], ["Br", "9b", 0.002, 0.3695, 0.4339], ["Br", "9b", 0.0449, 0.695, 0.2709]], "relaxed_in": "r²SCAN+rVV10", "starting_structure": "a calculated one from the Alexandria database"}, "ground_state": {"method": "r²SCAN+rVV10", "program": "dft", "energy_above_hull_meV_per_atom": 44, "magnetic_order": "none"}, "notes_on_the_results": {"notes": ["Without the coupling, neither edge is a threefold level that lies clear of the other bands, so no split-off energy is given.", "Spins at the valence edge: the band's two branches lie 14 meV apart. The edge lies 0.131 Å⁻¹ from the zone-boundary point k = (0, 0.5, 1), where time reversal makes them meet, and 5.9 meV higher than the band there. Near that point they part by 2αk, with a linear coefficient α of 0.10 eV Å roughly along [1 0 1], 0.05 roughly along [1 1 0], and next to nothing at right angles to both. The spins mix Rashba's pattern with a radial one. Their component along any one axis makes up at most 74% of their squared length, with each direction of k weighted by its splitting squared. The points that are equivalent to it, or nearly, have other axes, and over them all the share is 44%. Rashba's pattern makes up 64% of the spins' squared length, with the same weights.", "Spins at the conduction edge: the band's two branches lie within 1 meV of each other. Near the zone-boundary point k = (0.5, 0, 0.5) they part by 2αk, with a linear coefficient α of 0.06 eV Å roughly along [0 1 0] and next to nothing across it. The spins keep mostly to one axis, roughly along [0 1 1]. Their component along it makes up 91% of their squared length, with each direction of k weighted by its splitting squared. The points that are equivalent to it, or nearly, have other axes, and over them all the share is 76%. Rashba's pattern makes up 49% of the spins' squared length, with the same weights."]}, "run_times": {"this_property": ["r²SCAN single point, 2 runs (10 atoms): 11 s (50 k-points) and 25 s (162 k-points) on 4 vCPUs (Intel Xeon).", "r²SCAN single point with band energies, 2 runs (10 atoms, 50 k-points): 16 s (bands at 22 k-points) and 19 s (bands at 42 k-points) on 4 vCPUs (Intel Xeon).", "r²SCAN+SOC single point with band energies (10 atoms, 50 k-points, with a search for the band edges over many further k-points): 39 s on 16 vCPUs (Intel Xeon).", "Together these used 15 vCPU-minutes."]}}